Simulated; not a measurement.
{"formula": "SmMn2Si2", "space_group": "I4/mmm", "property": "magnetic ground state among collinear orders", "method": {"name": "r²SCAN", "program": "our DFT code", "known_error": "On metals of V to Ni other than oxides and halides in our tests, it told rightly whether a magnet has a net moment or is an antiferromagnet in 82 of 96, made strong magnets' net moments 14% too large on average, and gave moments to 13 of 22 that have no magnetic order. Its competing phases and elements may have used one too. Put on one zero, their energies agreed within 0.13 meV per atom in nine of ten, but about one magnetic run in fifty ended in another state."}, "notes": ["The moments are spins alone, and a site's is that within a sphere whose radius is about 0.4 of its atom's shortest bond.", "Sm is calculated as trivalent, with its 4f electrons held in the core, so their moment and levels are left out. Its PAW file is pslibrary's, regenerated with an added f projector that was set by agreement with VASP.", "r²SCAN can give a metal moments that are too large, or that the real one lacks, and can choose the wrong order.", "r²SCAN's large moments on Mn made several metals' volumes over 5% too large in our tests."], "caution": "Some of these results are doubtful; see the notes after them.", "structure": {"cell": {"a": 4.08, "c": 10.419}, "sites": [["Sm", "2a", 0, 0, 0], ["Mn", "4d", 0, 0.5, 0.25], ["Si", "4e", 0, 0, 0.3836]], "relaxed_in": "r²SCAN", "starting_structure": "a calculated one from the Materials Project"}, "values": {"magnetic_order_without_4f_moments": "antiferromagnetic", "kind_of_order_is_decided_in_this_method": true, "net_moment_without_4f_moments_μB_per_formula_unit": 0.0, "site_moments_without_4f_moments_μB": {"Mn": [3.35, -3.35]}, "list_of_orders": [{"order": "the ground state's order (spins opposed in all of the Mn–Mn pairs at 2.88 Å and all at 5.21 Å)", "energy_meV_per_magnetic_atom": -74}, {"order": "spins opposed in all of the Mn–Mn pairs at 2.88 Å and none at 5.21 Å", "energy_meV_per_magnetic_atom": -21}, {"order": "parallel spins", "energy_meV_per_magnetic_atom": 0}, {"order": "spins opposed in none of the Mn–Mn pairs at 2.88 Å and all at 5.21 Å", "energy_meV_per_magnetic_atom": 19.2}]}, "ground_state": {"method": "r²SCAN", "program": "our DFT code", "energy_above_hull_meV_per_atom": 0}, "notes_on_the_results": {"notes": ["By their coarse meshes of k-points, the list's energies can be several meV off.", "Spins are opposed in all of the Mn–Mn pairs at 2.88 Å and in none at 4.08 Å. The spins form alternating (101) layers, 1.9 Å apart.", "This is the lowest state found from 21 collinear starts. The list's distances and energies, per Mn, are from rougher runs with fewer k-points, on one structure close to the final one. With the two compared states relaxed and with the full k-points, this state lies 69 meV per Mn below parallel spins. The list leaves out further states, from +45 up."]}}